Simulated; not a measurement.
{"formula": "Ti4ZnGeC2", "space_group": "P-6m2", "property": "plasma frequency and Fermi velocity", "method": {"name": "r²SCAN", "program": "The DFT code and BoltzTraP2 26.3.1", "known_error": "In our tests on 28 metals, its plasma frequencies missed the measured ones by 13% in the median and were mostly too high, most of all in the magnets Fe and FeSn, at 1.7 and 2.6 times the measured."}, "notes": ["BoltzTraP2 interpolated the bands from 364 irreducible k-points. The sums over the Fermi surface are at 300 K, without spin–orbit coupling. The plasma frequency is Drude's, unscreened. All electrons are taken to have one mean free path λ, which isn't calculated. Correlations that make electrons heavier are left out."], "structure": {"cell": {"a": 3.067, "c": 13.262}, "sites": [["Ti", "2g", 0, 0, 0.3421], ["Ti", "2h", "1/3", "2/3", 0.1688], ["Zn", "1a", 0, 0, 0], ["Ge", "1d", "1/3", "2/3", 0.5], ["C", "2i", "2/3", "1/3", 0.2546]], "relaxed_in": "r²SCAN", "starting_structure": "a calculated one from the Open Quantum Materials Database"}, "values": {"plasma_frequency_eV": 3.52, "rms_fermi_velocity_1e5_m_per_s": 4.14, "resistivity_times_mean_free_path_1e-16_ohm_m2": 17.6, "lowest_plasma_frequency_eV": 1.55, "highest_plasma_frequency_eV": 4.17, "resistivity_times_mean_free_path_along_best_axis_1e-16_ohm_m2": 13.0, "resistivity_times_mean_free_path_along_worst_axis_1e-16_ohm_m2": 61.3}, "ground_state": {"method": "r²SCAN", "program": "dft", "energy_above_hull_meV_per_atom": 53, "magnetic_order": "none"}, "notes_on_the_results": {"notes": ["The plasma frequency is 4.17 eV in the ab plane and 1.55 along c, with a root mean square of 3.52. On their own k-mesh, these sums have 0.37 states per eV and atom at the Fermi level.", "The resistivity times λ is 13.0 × 10⁻¹⁶ Ω m² in the ab plane and 61.3 along c, with a harmonic mean of 17.6."]}, "run_times": {"this_property": ["r²SCAN single point with band energies, 2 runs (8 atoms, 507 k-points): 15 s (bands at 81 k-points) and 20 s (bands at 144 k-points) on 4 vCPUs (AMD EPYC).", "r²SCAN single point with band energies, 3 runs (8 atoms, 507 k-points): from 12 s to 14 s (both of those: bands at 320 k-points) on 16 vCPUs (AMD EPYC), summing to 38 s.", "BoltzTraP2, band interpolation and Boltzmann transport, 3 runs (8 atoms, 5 bands): from 4 s (81 irreducible k-points) to 6 s (364 irreducible k-points) on 4 vCPUs (AMD EPYC), summing to 15 s.", "Together these used 13 vCPU-minutes."]}}